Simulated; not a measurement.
{"formula": "YbIr2Si2", "space_group": "I4/mmm", "property": "Mössbauer parameters", "of": {"nucleus": "193Ir"}, "method": {"name": "r²SCAN", "program": "dft", "known_error": "These runs use the DFT code's usual PAW data, as the ground state did."}, "notes": ["The hyperfine field rests on the calculated magnetic order, leaves out its orbital and dipolar parts, which can be as large, and isn't given as a value. It has hardly been tested at this nucleus, and may be several times off.", "Spin–orbit coupling is left out, which can move the gradients at and beside Yb and Ir. In our tests it moved some heavy elements' by next to nothing, and Bi's in Bi₂Se₃ by over half.", "The gradients are those of the magnetic state, whose order, uneven filling of the orbitals or slight distortion can give a site a gradient or an asymmetry that the structure's symmetry forbids.", "The remaining notes are on the crystal's structure and ground state.", "r²SCAN binds trivalent Yb too weakly, by about 0.6 eV for each Yb atom beyond its usual error, and divalent YbCl₂ by 0.4, in our tests against measurement. It also puts Yb's filled 4f levels too high, which narrows the gap of a compound of divalent Yb or closes it."], "caution": "The crystal's structure or ground state is in some doubt; see the notes after the results.", "values": {"sites": {"Ir": {"isomer_shift_mm_per_s": -0.05, "quadrupole_splitting_mm_per_s": 0.11, "Vzz_1e21_V_per_m2": 0.71, "asymmetry": 0, "Vzz_axis": "along c", "contact_hyperfine_field_T": null}}}, "structure": {"cell": {"a": 4.064, "c": 9.895}, "sites": [["Yb", "2a", 0, 0, 0], ["Ir", "4d", 0, 0.5, 0.25], ["Si", "4e", 0, 0, 0.3767]], "relaxed_in": "r²SCAN", "starting_structure": "a calculated one from the Open Quantum Materials Database"}, "ground_state": {"method": "r²SCAN", "program": "dft", "energy_above_hull_meV_per_atom": 0, "magnetic_order": "ferromagnetic", "kind_of_order_is_decided_in_this_method": false}, "notes_on_the_results": {"notes": ["The parameters are for atoms at rest. Velocities are for the γ ray of 73 keV. The splitting has the sign of eQVzz, for the ground level's tabulated quadrupole moment Q of +751 mb (Stone, IAEA, INDC(NDS)-0833, 2021).", "At Ir, a coarser mesh of k-points changes the quadrupole splitting by 0.01 mm/s.", "At Ir the calculation gives a contact hyperfine field of −0.7 T, counted as positive along the crystal's net spin moment.", "By Löwdin's projections in the DFT code, Ir's d orbitals hold 8.08 electrons, and dxy + dx²−y² − (dxz + dyz)/2 − dz² is −0.15, with z along the axis of Vzz. These counts move charge from anions to cations, so they compare only between sites with like neighbours, and to about 0.03 electron. A positive imbalance makes Vzz more positive, but uneven p orbitals, which aren't counted, often outweigh it.", "The isomer shift is against Ir metal, from the density at the nucleus by a straight line that is fitted to the measured shifts of 7 sites. So few sites make the known error itself unsure, and five of them are complex ions, which we calculated in salts of our own choice.", "The remaining notes are on the crystal's structure and ground state.", "Learned potentials relaxed some other structures of this formula and put them higher, and DFT didn't calculate them, so one may still be lower.", "The magnetic order is undecided, since the lowest states are too close to rank with confidence. DFT often gives a metal weak moments that the real one lacks, so this one's may not be real.", "Spin–orbit coupling takes the ground state's density of states at the Fermi level from 0.62 to 1.07 per eV per atom. So large a change may come from a sharp peak, and is then unreliable.", "Spin–orbit coupling takes the ground state's largest spin moment from 0.26 to 0.16 μB."]}, "run_times": {"this_property": ["r²SCAN single point with electric field gradients (5 atoms, 4,800 k-points, spin-polarised): 81 s on 4 vCPUs (Intel Xeon).", "r²SCAN single point with electric field gradients on a coarser k-mesh as a check (5 atoms, 2,304 k-points, spin-polarised): 2.0 min on 4 vCPUs (Intel Xeon).", "r²SCAN single point (5 atoms, 1,152 k-points, spin-polarised): 65 s on 4 vCPUs (Intel Xeon).", "Together these used 18 vCPU-minutes."]}}